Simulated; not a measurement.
{"formula": "Nb3SeI6Br", "space_group": "P3m1", "property": "effective masses", "method": {"name": "r²SCAN+rVV10 without spin–orbit coupling or phonons, as the bare bands' conductivity masses, averaged over each edge's carriers at 300 K", "program": "The DFT code and BoltzTraP2 26.3.1"}, "notes": ["A carrier's mass is the harmonic mean over directions.", "The distance to the next band is the least at one k-point, among the states within 0.1 eV of the edge.", "Spin–orbit coupling on its heavy atoms can change the masses markedly.", "Spin–orbit coupling splits a degenerate valence top, and can make the holes' density-of-states mass lighter."], "caution": "Some of these results are doubtful; see the notes after them.", "values": {"electron_mass_mₑ": 1.3, "electron_masses_by_direction_mₑ": {"in the ab plane": 2.2, "along c": 0.76}, "electron_density_of_states_mass_mₑ": 1.3, "effective_density_of_conduction_states_at_300_K_per_cm3": 3.5e+19, "conduction_bottom_at": "Γ", "distance_to_the_next_conduction_band_eV": 0.87, "hole_mass_mₑ": 4.8, "hole_masses_by_direction_mₑ": {"in the ab plane": 5.1, "along c": 4.3}, "hole_density_of_states_mass_mₑ": 7.6, "effective_density_of_valence_states_at_300_K_per_cm3": 5.2e+20, "valence_top_at": "Γ", "distance_to_the_next_valence_band_eV": 0.0}, "structure": {"cell": {"a": 7.543, "c": 6.834}, "sites": [["Nb", "3d", 0.1321, 0.8679, 0], ["Se", "1a", 0, 0, 0.2701], ["I", "3d", 0.502, 0.498, 0.2308], ["I", "3d", 0.8304, 0.1696, 0.7284], ["Br", "1b", "1/3", "2/3", 0.811]], "relaxed_in": "r²SCAN+rVV10", "starting_structure": "a calculated one, made by putting other elements into a structure from the Materials Project or the Crystallography Open Database and relaxing it with the learned potential PET-OMat"}, "ground_state": {"method": "r²SCAN+rVV10", "program": "dft", "energy_above_hull_meV_per_atom": 18, "magnetic_order": "none"}, "notes_on_the_results": {"notes": ["Two bands meet at the valence top, to within 5 meV.", "The gap of these bands, 0.63 eV, is well under HSE06's with spin–orbit coupling, 1.11, so their edges may be other states than the real ones, or have other shapes.", "The remaining notes are on the crystal's structure and ground state.", "At its size, the gap in r²SCAN+rVV10 is typically 20 to 40% too narrow, by our tests, and can be under half the real one."], "on_the_method": {"known_error": "We have no test on bands as narrow as its holes', whose masses depend strongly on the functional, and whose real carriers often hop as small polarons."}}, "run_times": {"this_property": ["r²SCAN+rVV10 single point with band energies (11 atoms, 80 k-points, bands at 27 k-points): 27 s on 4 vCPUs (Intel Xeon).", "r²SCAN+rVV10 single point with band energies, 4 runs (11 atoms, 80 k-points): from 21 s (bands at 151 k-points) to 1.8 min (bands at 320 k-points) on 16 vCPUs, summing to 3.6 min.", "BoltzTraP2, band interpolation and Boltzmann transport (11 atoms, 5 bands, 289 irreducible k-points): 5 s on 4 vCPUs (AMD EPYC).", "Together these used 60 vCPU-minutes."]}}